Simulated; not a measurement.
{"formula": "TiRu", "space_group": "Pm-3m", "property": "Raman spectrum", "method": {"name": "harmonic modes at Γ, from force constants by perturbation theory in r²SCAN", "program": "The DFT code, with our own scripts for the modes and their symmetries", "known_error": "In our tests on 8 metals, half of 23 measured Raman lines were met within 2.1%, but three were 13 to 15% off."}, "notes": ["The k-points can move a metal's low modes far: in our tests a denser mesh raised one by half in one metal, and made a large imaginary one real in another."], "structure": {"cell": {"a": 3.066}, "sites": [["Ti", "1a", 0, 0, 0], ["Ru", "1b", 0.5, 0.5, 0.5]], "relaxed_in": "r²SCAN", "starting_structure": "a measured one from the Crystallography Open Database"}, "values": {"lines_allowed_by_symmetry": 0, "strongest_line_cm-1": null, "strongest_line_percent_of_area": null, "strongest_line_efficiency_1e-9_per_cm_per_sr": 0, "total_efficiency_1e-9_per_cm_per_sr": 0, "lines": [], "optical_modes_by_where_symmetry_allows_them": {"infrared": "T1u"}}, "ground_state": {"method": "r²SCAN", "program": "dft", "energy_above_hull_meV_per_atom": 0, "magnetic_order": "none"}, "notes_on_the_results": {"notes": ["There is no first-order Raman line. Weaker scattering by pairs of phonons isn't calculated.", "A separate calculation of its harmonic spectrum, by frozen waves, found no imaginary mode at its own wavevectors."]}, "run_times": {"this_property": ["r²SCAN DFPT Γ-point phonons with their ground state (2 atoms, 6,750 k-points): 35 s on 16 vCPUs (AMD EPYC)."]}}